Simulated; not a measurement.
{"title": "A matched pair for the selective deposition of Si: SiH₃Cl, with no inhibitor, on bare Si and on Al₂O₃", "precursor": "SiH₃Cl [chlorosilane]", "series": ["Selective deposition: each precursor, with no inhibitor, on two surfaces. The first is bare Si(100), with buckled dimers (p(2×2)), and the second is amorphous Al₂O₃ with 7.2 OH per nm²", "Selective deposition: SiH₃Cl [chlorosilane], with no inhibitor, on two surfaces. The first is bare Si(100), with buckled dimers (p(2×2)), and the second is each member in turn"], "method": "Plane-wave PAW DFT, on periodic slabs. Learned potentials quenched any glass and proposed the poses and paths, and r²SCAN+rVV10 refined the lowest, so it gives the structures, bond lengths and charges. The other functionals' energies are single points on those structures, with hybrids only where the slab has a gap. A lower pose or path may exist, and only a few sorts of first reaction were searched.", "known_errors": "Such calculations failed our test of whether they predict a measured selectivity. A kinetic rule, which we fixed beforehand, turned their energies into a call of growth on one surface, on the other, or with no selectivity. It was right for 22 of 50 published cases (44%), where always saying “no selectivity” is right for 25. Of the 25 selective cases it got 6 and had 3 backwards, and it called 9 of the other 25 selective. Where all the functionals agreed it was right for 19 of 38. On 24 further cases it got 11, as does that same guess. This tests the slabs, the energies and that rule together, and says nothing of any one energy's accuracy. The simpler comparisons of rates that are given here weren't tested themselves, and neither they nor the methods' agreement should be read as a forecast of whether or where a film grows. Each surface is one small, ideal patch, which is taken to stay as it is. A rate is that of the most reactive site that was found, however scarce, so a face with few such sites can seem as reactive as one with many. Steps, grain boundaries, dirt, later reactions, the precursor's decomposition in the gas and the growth of nuclei are left out, so a ratio of first steps' rates isn't a film's selectivity. This method's transition states missed our check against measurements: r²SCAN+rVV10 put 18 of 19, mostly of small molecules on silicon and metals, lower against the gas than experiments do, and was off by 0.38 eV on average (76% of their mean size, or 3.7 decades in a rate at 250 °C), and rev-vdW-DF2 by 0.30 eV (59%). A second check judged r²SCAN+rVV10's mean errors by pass marks that we fixed beforehand. Its measurements are mostly of small molecules, and its desorptions mostly of weakly bound ones, near 200 K. The 55 free-energy barriers to desorption from metals were 22% off, mostly too high, which passes, but is no better than guessing one value for all (rev-vdW-DF2 was 30% off, mostly too low, and misses). Without Au and Ag r²SCAN+rVV10's error is 32%, which would miss. The 31 on bare oxides and graphite were 18% off, which passes (rev-vdW-DF2 was 29% off, and misses). The 20 prefactors of desorption were 1.5 decades off, mostly too high, which only just passes, but is no better than guessing one value for all. The 16 free-energy barriers to a first reaction on metals were 26% off, mostly too low, which misses (rev-vdW-DF2 was 26% off, mostly too low, and misses). The 14 free-energy barriers to a layer's decomposition on metals were 51% off, mostly too high, which misses, and is no better than guessing one value for all (rev-vdW-DF2 was 50% off, and misses). The worst was four times too high, in a perfect layer that left its fragments no free site, and 3 more layers gave no value. The 10 chances that a precursor reacts at a collision were 4.2 decades off, too high in 8, which misses, and is no better than guessing one value for all (rev-vdW-DF2 was 4.0 decades off, too high in 8, and misses). About half of those references are our estimates from the dose that saturates a face, whereas the calculation is for its best site. The 12 chances that H₂ or CH₄ reacts at a collision with a metal were 1.6 decades off, too high in 12, which passes (rev-vdW-DF2 was 1.0 decades off, too high in 10, and passes). The 43 full layers' densities were 27% off, which misses. On metals the outcome was right for 42 of 43 molecules that react on heating, and 18 of 27 that leave whole, which misses. Another 5 of its slowest cases hadn't ended. No rate was checked for a precursor of Mo, Ru or Hf, on a native oxide, or for any precursor on a layer. The Al₂O₃ slab isn't in its lowest form. The values here count from the slab as it was prepared, unless they say otherwise.", "definitions": "Energies are electronic ones, in eV, with no zero-point term. A binding energy, a top and a reaction energy count from the surface and the molecule apart, and are negative where they lie lower. A reaction's top is its highest saddle, or what stands in for one, and its products may lie higher still. Its barrier is that top above the whole molecule's bound state, as it's given. No barrier was searched between that state and the gas or a path's start, so the desorption barrier is taken as the binding's size. A reaction's values are those of the site where its path was followed, and its product may lie lower at another. A table of the fastest reaction's rates takes each method's own fastest at each temperature. A star marks what is bound to the surface, and ·H a molecule or ligand that has taken up a hydrogen.", "rates": {"about": "Rates are by transition-state theory, from each named method's energies on r²SCAN+rVV10's structures, with a value for each temperature. The spread is the range of the methods' logarithms. rev-vdW-DF2 and optB88-vdW are close kin, so their agreement shows little. Gases are ideal, with their translation, rigid rotation, symmetry number and spin. Calculated vibrations are r²SCAN+rVV10's harmonic ones, of the whole molecule and of the surface's light atoms that it engages. A small imaginary one counts as real, and any under 50 cm⁻¹ is raised to that. Estimated vibrations come from a rule of ours, which turns a gas's rigid motions into soft vibrations and is fitted to calculated ones, so their prefactors are only typical ones. On 919 calculated states, most of them outside that fit, it misses the free energy's thermal part by 12% on average (about 13-fold in a rate at 280 °C), and by far more with bulky ligands, so it's shifted to match a like calculated state where there is one. Every site is taken to cover 0.2 nm², to match the calculated one, to ignore its neighbours and to trap each molecule that strikes it while it's empty. Desorption follows from that by detailed balance. “At once” marks a constant over kT/h, about 10¹³ s⁻¹, where this theory fails and no spread is given. A reaction's rate is how fast an unreacted site is converted for good, if that were its only reaction. A product can fall back until its by-product leaves, or until a further step uses it up, which is assumed to take a second. Only the time that a site spends unreacted is counted, so a rate can exceed that step's. The rate includes the wait for a molecule, so it can't exceed the collisions, and methods that all reach that limit may still differ on the barrier. Tunnelling, other conformers and a weakly bound molecule's free gliding are left out, so the spread isn't the whole error. These are single steps on an ideal face, and not rates of growth.", "celsius": [400, 500, 600], "pressures_Pa": {"precursor": 10}}, "surfaces": {"bare Si": {"is": "bare Si(100), with buckled dimers (p(2×2))", "note": "The p(2×2) buckling stands in for the real face's closely related c(4×2).", "slab's_band_edges_from_the_vacuum_eV": {"r²SCAN+rVV10": {"highest_filled": -5.35, "lowest_empty": -4.9}, "HSE06-D3(BJ)": {"highest_filled": -5.51, "lowest_empty": -4.7}}}, "Al₂O₃": {"is": "amorphous Al₂O₃ with 7.2 OH per nm²", "note": "This is one patch of 1.1 nm² of one glass, whose sites differ from each other and from other patches'.", "slab's_band_edges_from_the_vacuum_eV": {"r²SCAN+rVV10": {"highest_filled": -6.72, "lowest_empty": -2.14}, "HSE06-D3(BJ)": {"highest_filled": -7.6, "lowest_empty": -1.92}}}}, "precursor_on_the_clean_surfaces": {"bare Si": {"cell": "1.18 nm², 72 atoms before the gas, 2×2 k-points and 510 eV", "doubts": ["Scissions were searched for within a row of dimers. One across the trough between two rows is given only if a pose fell that way, and its top might be lower, as one molecule's was by 0.25 eV."], "whole_molecule": {"held_by": "1 bond between its Cl and the face's Si", "shortest_distances_Å": {"its Cl to the face's Si": 2.62}, "binding_energy_eV": {"r²SCAN+rVV10": -0.48, "rev-vdW-DF2": -0.47, "optB88-vdW": -0.54, "HSE06-D3(BJ)": -0.62, "spread": "0.15 eV (31%)"}, "vibrations": "calculated", "desorption": {"log10_prefactor_per_second_at_500_C": 14.8, "log10_rate_constant_per_second": {"r²SCAN+rVV10": [12.5, 12.8, 13.0], "rev-vdW-DF2": [12.5, 12.8, 13.1], "optB88-vdW": [12.0, 12.4, 12.6], "HSE06-D3(BJ)": [11.4, 11.9, 12.2], "spread": [1.1, 0.9, 0.9]}}}, "fastest_reaction_by_r²SCAN+rVV10_at_500_C": {"equation": "SiH₃Cl → SiH₃* + Cl* (one of its paths)", "sort": "scission of its Si–Cl bond", "lengths_at_its_top_Å": {"Si–Cl, parting": 2.23, "Si–Si, forming": 2.92, "Cl–Si, forming": 2.32}, "barrier_eV": {"r²SCAN+rVV10": 0.16, "rev-vdW-DF2": 0.21, "optB88-vdW": 0.24, "HSE06-D3(BJ)": 0.17, "spread": "0.08 eV (50%)"}, "reaction_energy_eV": {"r²SCAN+rVV10": -2.34, "rev-vdW-DF2": -2.15, "optB88-vdW": -2.24, "HSE06-D3(BJ)": -2.44, "spread": "0.29 eV (12%)"}, "vibrations": "calculated and estimated", "log10_prefactor_per_second_at_500_C": 11.8}, "log10_rate_of_the_fastest_reaction_per_site_per_second": {"r²SCAN+rVV10": [2.6, 2.3, 1.8], "rev-vdW-DF2": [2.2, 1.9, 0.8], "optB88-vdW": [2.5, 2.2, 1.3], "HSE06-D3(BJ)": [3.5, 3.1, 2.4], "spread": [1.3, 1.2, 1.6]}, "other_reactions": [{"equation": "SiH₃Cl → SiH₃* + Cl* (one of its paths)", "r²SCAN+rVV10": {"reaction_energy_eV": -2.34}}]}, "Al₂O₃": {"cell": "1.11 nm², 111 atoms before the gas, 1×1 k-points and 540 eV", "doubts": ["Some of these results are doubtful; see the notes after them."], "whole_molecule": {"held_by": "1 bond between its Si and the face's O and 2 hydrogen bonds between its Cl and the face's H", "shortest_distances_Å": {"its Si to the face's O": 1.92, "its Cl to the face's H": 2.14}, "its_most_stretched_bond": "Si–Cl, by 14%", "bader_charge_of_the_bound_molecule_e": 0.02, "binding_energy_eV": {"r²SCAN+rVV10": -1.06, "rev-vdW-DF2": -0.91, "optB88-vdW": -1.03, "HSE06-D3(BJ)": -1.17, "ωB97M-V": -1.1, "spread": "0.26 eV (25%)"}, "vibrations": "calculated", "desorption": {"log10_prefactor_per_second_at_500_C": 16.6, "log10_rate_constant_per_second": {"r²SCAN+rVV10": [10.2, 11.0, 11.7], "rev-vdW-DF2": [11.3, 12.0, 12.5], "optB88-vdW": [10.4, 11.2, 11.8], "HSE06-D3(BJ)": [9.3, 10.3, 11.0], "ωB97M-V": [9.9, 10.8, 11.4], "spread": [2.0, 1.7, 1.5]}}}, "fastest_reaction_by_r²SCAN+rVV10_at_500_C": {"equation": "O–H* + SiH₃Cl → O–SiH₃* + HCl", "sort": "exchange of its Cl with the face's O–H", "lengths_at_its_top_Å": {"O–H, parting": 0.97, "Si–Cl, parting": 2.25, "H–Cl, forming": 2.7, "Si–O, forming": 1.89}, "barrier_eV": {"r²SCAN+rVV10": 0.63, "rev-vdW-DF2": 0.7, "optB88-vdW": 0.71, "HSE06-D3(BJ)": 0.71, "ωB97M-V": 0.64, "spread": "0.08 eV (13%)"}, "desorption_barrier_of_the_by_product_eV": {"r²SCAN+rVV10": 0.56, "rev-vdW-DF2": 0.52, "optB88-vdW": 0.58, "HSE06-D3(BJ)": 0.57, "ωB97M-V": 0.51, "spread": "0.07 eV (12%)"}, "vibrations": "calculated", "log10_prefactor_per_second_at_500_C": 12.5}, "log10_rate_of_the_fastest_reaction_per_site_per_second": {"r²SCAN+rVV10": [2.0, 1.7, 1.5], "rev-vdW-DF2": [0.3, 0.3, 0.3], "optB88-vdW": [1.2, 1.0, 0.9], "HSE06-D3(BJ)": [2.2, 1.9, 1.7], "ωB97M-V": [2.2, 1.9, 1.7], "spread": [1.9, 1.6, 1.4]}, "other_reactions": [{"equation": "O–H* + SiH₃Cl → O–SiH₂Cl* + H₂"}, {"equation": "SiH₃Cl → SiH₃* + Cl*, with one of the face's OH pulled off it and onto the Si in the product's settled form, so that the unit has no bond to the face", "doubts": ["Some of these results are doubtful; see the notes after them."], "r²SCAN+rVV10": {"reaction_energy_eV": -1.07}, "notes_on_the_results": {"doubts": ["At 500 °C its product mostly falls back.", "Its product is a neutral SiH₄O with no bond to the face, which could desorb. That wasn't calculated, so its rate isn't that of anything's staying, and leaves out any escape before that product falls back.", "A path with a saddle 0.60 eV lower was passed over, for its poorer product or its other stages.", "Its reaction energy is that of a lower form of the product, to which no way was calculated."]}}], "notes_on_the_results": {"doubts": ["One of the face's protons moved to, or well towards, another atom under the bound molecule. The binding includes that, and no barrier to it was searched for."]}}}, "comparison": {"about": "These are calculated steps on ideal slabs, and no forecast of whether or where a film grows, even where the methods agree. A rule that we built on such steps called 22 of 50 published cases of selective deposition rightly (44%), where always saying “no selectivity” gets 25. What follows comes from the same states as the rates above. The precursor's uptake is how often an empty site gains it for at least a second. Where the bound molecule stays that long, every collision is assumed to count, less any that a calculated saddle before that state turns back. Otherwise it's the collisions times the chance of its likeliest reaction that leaves its central atom there. It has a range where a product can fall back or carry that atom off, or where the whole molecule, if it ignored its neighbours, would fill most sites but leaves within a second, as the further step that uses that state up takes a second or no time. Where r²SCAN+rVV10 has a by-product leave within that second, its calculated exit is the further step, and gives no range.", "log10_of_the_precursor's_uptake_on_bare Si_over_that_on_Al₂O₃": {"r²SCAN+rVV10": [0.6, 0.6, 0.2], "rev-vdW-DF2": [1.9, 1.6, "0.5 to 1.7"], "optB88-vdW": [1.3, 1.2, 0.4], "HSE06-D3(BJ)": [1.2, 1.2, 0.6], "spread": [1.3, 1.0, 1.5]}, "at_500_C": "By r²SCAN+rVV10, on bare Si the precursor is taken up by reacting (SiH₃Cl → SiH₃* + Cl* (one of its paths)), at about 10^2 s⁻¹. On Al₂O₃ the precursor is taken up by reacting (O–H* + SiH₃Cl → O–SiH₃* + HCl), at about 10^2 s⁻¹. Its calculated uptake is within tenfold on the two by r²SCAN+rVV10, but at least tenfold faster on bare Si by rev-vdW-DF2, optB88-vdW and HSE06-D3(BJ). It's over 1 s⁻¹ on both by all 4 methods."}, "run_times": {"about": "Measured hours of all the calculations that this pair draws on, most of which other records share. A card is a GPU.", "programs": ["dft", "dft", "PET-MAD-S 1.6.0", "simple-dftd3 1.7"], "r²SCAN+rVV10": {"core_hours": 132.1}, "rev-vdW-DF2": {"core_hours": 15.28}, "optB88-vdW": {"core_hours": 10.67}, "HSE06-D3(BJ)": {"core_hours": 44.44}, "ωB97M-V": {"core_hours": 86.56, "card_hours": 0.01}, "searches, and other runs": {"core_hours": 147.07, "card_hours": 0.12}}}